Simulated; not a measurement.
{"formula": "CsScSn2F8", "space_group": "P-1", "property": "Bader charges", "method": {"name": "r²SCAN, with Bader's analysis of the density", "program": "our DFT code", "known_error": "In our tests on over 100 crystals, our DFT code's and VASP's mean charges of an element differed by 0.01 e in the median, and by about 0.3 e at most, in perchlorates, where our DFT code's match a calculation with all the electrons."}, "notes": ["A Bader charge is not an oxidation state: in a salt it's usually smaller, and in an alloy it also counts how the atoms share the space.", "Our own script averages the atoms' charges, and gives any maximum of the density on a bond between two like atoms of a non-metal or metalloid to those atoms.", "The values leave out spin–orbit coupling.", "The remaining notes are on the crystal's structure and ground state.", "The gap of a halide in r²SCAN is typically 25 to 35% too narrow, by our tests."], "caution": "The crystal's structure or ground state is in some doubt; see the notes after the results.", "structure": {"cell": {"a": 5.506, "b": 5.266, "c": 8.024, "alpha": 85.87, "beta": 92.4, "gamma": 84.2}, "sites": [["Cs", "1a", 0, 0, 0], ["Sc", "1b", 0, 0, 0.5], ["Sn", "2i", 0.4579, 0.4872, 0.289], ["F", "2i", 0.0946, 0.7115, 0.3565], ["F", "2i", 0.2534, 0.8592, 0.6839], ["F", "2i", 0.2568, 0.1908, 0.3835], ["F", "2i", 0.293, 0.4191, 0.0708]], "relaxed_in": "r²SCAN", "starting_structure": "a calculated one from the Alexandria database"}, "values": {"mean_charges_e": {"Cs": 0.93, "Sc": 2.26, "Sn": 1.58, "F": -0.79}, "mean_basin_volumes_Å3": {"Cs": 36.1, "Sc": 8.2, "Sn": 24.8, "F": 16.5}}, "ground_state": {"method": "r²SCAN", "program": "our DFT code", "energy_above_hull_meV_per_atom": 46, "magnetic_order": "none"}, "notes_on_the_results": {"notes": ["The basins leave out 2% of the cell, where the density is under 0.001 electrons per bohr³.", "The remaining notes are on the crystal's structure and ground state.", "The crystal's relaxation moved far from the starting structure."]}, "run_times": {"this_property": ["Our DFT code, r²SCAN single point with Bader charges (12 atoms, 168 k-points): 5 s on 16 vCPUs (AMD EPYC)."]}}